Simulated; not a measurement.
{"formula": "Sc5MgRu6", "space_group": "Immm", "property": "Bader charges", "method": {"name": "r²SCAN, with Bader's analysis of the density", "program": "our DFT code", "known_error": "In our tests on over 100 crystals, our DFT code's and VASP's mean charges of an element differed by 0.01 e in the median, and by about 0.3 e at most, in perchlorates, where our DFT code's match a calculation with all the electrons."}, "notes": ["Sites are numbered by element in the order of the structure's list, and are given only where an element's atoms differ by 0.05 e or more.", "A Bader charge is not an oxidation state: in a salt it's usually smaller, and in an alloy it also counts how the atoms share the space.", "Our own script averages the atoms' charges, and gives any maximum of the density on a bond between two like atoms of a non-metal or metalloid to those atoms.", "Electrons between the atoms, as in an electride, count as an atom's unless the density has a maximum there."], "structure": {"cell": {"a": 4.492, "b": 6.36, "c": 13.492}, "sites": [["Sc", "2a", 0, 0, 0], ["Sc", "4i", 0, 0, 0.3384], ["Sc", "4j", 0.5, 0, 0.1684], ["Mg", "2d", 0.5, 0, 0.5], ["Ru", "4h", 0, 0.2551, 0.5], ["Ru", "8l", 0, 0.2491, 0.1667]], "relaxed_in": "r²SCAN", "starting_structure": "a calculated one from the Alexandria database"}, "values": {"mean_charges_e": {"Sc": 1.47, "Mg": 1.57, "Ru": -1.49}, "charges_of_unlike_sites_e": {"Ru1": -1.52, "Ru2": -1.47}, "mean_basin_volumes_Å3": {"Sc": 9.9, "Mg": 5.2, "Ru": 23.0}}, "ground_state": {"method": "r²SCAN", "program": "our DFT code", "energy_above_hull_meV_per_atom": 60, "magnetic_order": "none"}, "run_times": {"this_property": ["Our DFT code, r²SCAN single point with Bader charges (12 atoms, 480 k-points): 16 s on 16 vCPUs (AMD EPYC)."]}}